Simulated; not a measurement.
{"series": "Ions by the loss of Cl from MCl2(OPh), in the gas", "what_changes": "the central atom, M", "about": "These values are gathered from the members' own records, and the series may have further members that aren't given here. A pair of members is compared in the methods that have both. The methods disagree on it if two put it in opposite orders, each by more than any stated margin, and it's otherwise too close to tell if one is within that margin. Signs are counted likewise. A percentage is null where the mean size is within the margin. Agreement between methods doesn't show that they're right.", "quantities": [{"quantity": "the threshold at 0 K of dissociative attachment, with the electron on what is lost, in eV", "methods_and_checks": ["A threshold is the least energy that an electron has to bring for the parts at rest, with no barrier or resonance calculated, and a negative one means that the step gives out energy. Single points in PySCF, in a triple-zeta basis with diffuse functions (quadruple zeta for CCSD(T)), on ωB97X-D3(BJ) structures, with a shared spin–orbit shift and, unless the value is vertical, zero-point energy. A member may never have been made. Each ion has the lowest form that any start reached. Other isomers weren't searched for, and may lie lower. Thresholds of attachment aren't checked against measurements."], "members": [{"member": "e⁻ + BCl2(OPh) → BCl(OPh) + Cl⁻", "ωB97M-V": 1.66, "PBE0-D3(BJ)": 1.54, "r²SCAN-D4": 1.43, "B2GP-PLYP-D3(BJ)": 1.57, "CCSD(T)": 1.61}, {"member": "e⁻ + AlCl2(OPh) → AlCl(OPh) + Cl⁻", "ωB97M-V": 1.51, "PBE0-D3(BJ)": 1.35, "r²SCAN-D4": 1.35, "B2GP-PLYP-D3(BJ)": 1.44, "CCSD(T)": 1.5}, {"member": "e⁻ + GaCl2(OPh) → GaCl(OPh) + Cl⁻", "ωB97M-V": 0.57, "PBE0-D3(BJ)": 0.56, "r²SCAN-D4": 0.51, "B2GP-PLYP-D3(BJ)": 0.63}, {"member": "e⁻ + InCl2(OPh) → InCl(OPh) + Cl⁻", "ωB97M-V": 0.11, "PBE0-D3(BJ)": 0.04, "r²SCAN-D4": -0.03, "B2GP-PLYP-D3(BJ)": 0.08}], "agreement": {"margin": 0.05, "all methods": {"on_each_member's_sign": {"agree": 3, "disagree": 0, "too_close_to_tell": 1}, "on_each_pair's_order": {"agree": 6, "disagree": 0}}, "PBE0-D3(BJ) against ωB97M-V": {"on_each_member's_sign": {"agree": 3, "disagree": 0, "too_close_to_tell": 1}, "on_each_pair's_order": {"agree": 6, "disagree": 0}, "mean_difference": -0.09, "mean_absolute_difference_as_percent_of_the_mean_size": 9.4, "mean_absolute_difference_in_changes_between_members_as_percent_of_their_mean_size": 8.9}, "r²SCAN-D4 against ωB97M-V": {"on_each_member's_sign": {"agree": 3, "disagree": 0, "too_close_to_tell": 1}, "on_each_pair's_order": {"agree": 6, "disagree": 0}, "mean_difference": -0.147, "mean_absolute_difference_as_percent_of_the_mean_size": 15.3, "mean_absolute_difference_in_changes_between_members_as_percent_of_their_mean_size": 9.5}, "B2GP-PLYP-D3(BJ) against ωB97M-V": {"on_each_member's_sign": {"agree": 4, "disagree": 0}, "on_each_pair's_order": {"agree": 6, "disagree": 0}, "mean_difference": -0.0325, "mean_absolute_difference_as_percent_of_the_mean_size": 6.5, "mean_absolute_difference_in_changes_between_members_as_percent_of_their_mean_size": 8.8}, "CCSD(T) against ωB97M-V": {"on_each_member's_sign": {"agree": 2, "disagree": 0}, "on_each_pair's_order": {"agree": 1, "disagree": 0}, "mean_difference": -0.03, "mean_absolute_difference_as_percent_of_the_mean_size": 1.9, "mean_absolute_difference_in_changes_between_members_as_percent_of_their_mean_size": 26.7}}}, {"quantity": "the threshold at 0 K of dissociative ionisation, in eV", "methods_and_checks": ["A threshold is the least energy that an electron has to bring for the parts at rest, with no barrier or resonance calculated, and a negative one means that the step gives out energy. Single points in PySCF, in a triple-zeta basis with diffuse functions (quadruple zeta for CCSD(T)), on ωB97X-D3(BJ) structures, with a shared spin–orbit shift and, unless the value is vertical, zero-point energy. A member may never have been made. Each ion has the lowest form that any start reached. Other isomers weren't searched for, and may lie lower. The check that follows covers only the members that are marked as within it. On 16 measured thresholds of dissociative ionisation (of halomethanes, three hydrides and three carbonyls), ωB97M-V is off by a mean of 0.25 eV (2.1%), which passes the limit of 3% that was set beforehand, as do its trends."], "members": [{"member": "e⁻ + BCl2(OPh) → BCl(OPh)⁺ + Cl + 2 e⁻", "ωB97M-V": 11.64, "PBE0-D3(BJ)": 11.67, "r²SCAN-D4": 11.67, "B2GP-PLYP-D3(BJ)": 11.55, "CCSD(T)": 11.69}, {"member": "e⁻ + AlCl2(OPh) → AlCl(OPh)⁺ + Cl + 2 e⁻", "ωB97M-V": 12.42, "PBE0-D3(BJ)": 12.42, "r²SCAN-D4": 12.49, "B2GP-PLYP-D3(BJ)": 12.34, "CCSD(T)": 12.44}, {"member": "e⁻ + GaCl2(OPh) → GaCl(OPh)⁺ (rearranged) + Cl + 2 e⁻", "note": "GaCl(OPh)⁺ has 1 new Ga–C contact at a bonding distance (2.00 Å). So this value isn't comparable with an intact ion's.", "ωB97M-V": 11.53, "PBE0-D3(BJ)": 11.45, "r²SCAN-D4": 11.52, "B2GP-PLYP-D3(BJ)": 11.57}, {"member": "e⁻ + InCl2(OPh) → InCl(OPh)⁺ (rearranged) + Cl + 2 e⁻", "note": "InCl(OPh)⁺ has 1 new In–C contact at a bonding distance (2.15 Å). So this value isn't comparable with an intact ion's.", "ωB97M-V": 11.12, "PBE0-D3(BJ)": 11.03, "r²SCAN-D4": 11.11, "B2GP-PLYP-D3(BJ)": 11.11}], "agreement": {"margin": 0.05, "all methods": {"on_each_member's_sign": {"agree": 4, "disagree": 0}, "on_each_pair's_order": {"agree": 5, "disagree": 0, "too_close_to_tell": 1}}, "PBE0-D3(BJ) against ωB97M-V": {"on_each_member's_sign": {"agree": 4, "disagree": 0}, "on_each_pair's_order": {"agree": 6, "disagree": 0}, "mean_difference": -0.035, "mean_absolute_difference_as_percent_of_the_mean_size": 0.4, "mean_absolute_difference_in_changes_between_members_as_percent_of_their_mean_size": 11.0}, "r²SCAN-D4 against ωB97M-V": {"on_each_member's_sign": {"agree": 4, "disagree": 0}, "on_each_pair's_order": {"agree": 6, "disagree": 0}, "mean_difference": 0.02, "mean_absolute_difference_as_percent_of_the_mean_size": 0.3, "mean_absolute_difference_in_changes_between_members_as_percent_of_their_mean_size": 7.0}, "B2GP-PLYP-D3(BJ) against ωB97M-V": {"on_each_member's_sign": {"agree": 4, "disagree": 0}, "on_each_pair's_order": {"agree": 5, "disagree": 0, "too_close_to_tell": 1}, "mean_difference": -0.035, "mean_absolute_difference_as_percent_of_the_mean_size": 0.5, "mean_absolute_difference_in_changes_between_members_as_percent_of_their_mean_size": 11.5}, "CCSD(T) against ωB97M-V": {"on_each_member's_sign": {"agree": 2, "disagree": 0}, "on_each_pair's_order": {"agree": 1, "disagree": 0}, "mean_difference": 0.035, "mean_absolute_difference_as_percent_of_the_mean_size": 0.3, "mean_absolute_difference_in_changes_between_members_as_percent_of_their_mean_size": 3.8}}}, {"quantity": "the threshold at 0 K of dissociative attachment, with the electron on what remains, in eV", "methods_and_checks": ["A threshold is the least energy that an electron has to bring for the parts at rest, with no barrier or resonance calculated, and a negative one means that the step gives out energy. Single points in PySCF, in a triple-zeta basis with diffuse functions (quadruple zeta for CCSD(T)), on ωB97X-D3(BJ) structures, with a shared spin–orbit shift and, unless the value is vertical, zero-point energy. A member may never have been made. Each ion has the lowest form that any start reached. Other isomers weren't searched for, and may lie lower. Thresholds of attachment aren't checked against measurements."], "members": [{"member": "e⁻ + BCl2(OPh) → BCl(OPh)⁻ + Cl", "ωB97M-V": 3.98, "PBE0-D3(BJ)": 4.06, "r²SCAN-D4": 4.05, "B2GP-PLYP-D3(BJ)": 4.02, "CCSD(T)": 3.88}, {"member": "e⁻ + AlCl2(OPh) → AlCl(OPh)⁻ + Cl", "ωB97M-V": 2.71, "PBE0-D3(BJ)": 2.69, "r²SCAN-D4": 2.84, "B2GP-PLYP-D3(BJ)": 2.76, "CCSD(T)": 2.71}, {"member": "e⁻ + GaCl2(OPh) → GaCl(OPh)⁻ + Cl", "ωB97M-V": 1.04, "PBE0-D3(BJ)": 1.09, "r²SCAN-D4": 1.11, "B2GP-PLYP-D3(BJ)": 1.11}, {"member": "e⁻ + InCl2(OPh) → InCl(OPh)⁻ + Cl", "ωB97M-V": 0.29, "PBE0-D3(BJ)": 0.26, "r²SCAN-D4": 0.29, "B2GP-PLYP-D3(BJ)": 0.16}], "agreement": {"margin": 0.05, "all methods": {"on_each_member's_sign": {"agree": 4, "disagree": 0}, "on_each_pair's_order": {"agree": 6, "disagree": 0}}, "PBE0-D3(BJ) against ωB97M-V": {"on_each_member's_sign": {"agree": 4, "disagree": 0}, "on_each_pair's_order": {"agree": 6, "disagree": 0}, "mean_difference": 0.02, "mean_absolute_difference_as_percent_of_the_mean_size": 2.2, "mean_absolute_difference_in_changes_between_members_as_percent_of_their_mean_size": 3.1}, "r²SCAN-D4 against ωB97M-V": {"on_each_member's_sign": {"agree": 4, "disagree": 0}, "on_each_pair's_order": {"agree": 6, "disagree": 0}, "mean_difference": 0.0675, "mean_absolute_difference_as_percent_of_the_mean_size": 3.4, "mean_absolute_difference_in_changes_between_members_as_percent_of_their_mean_size": 3.1}, "B2GP-PLYP-D3(BJ) against ωB97M-V": {"on_each_member's_sign": {"agree": 4, "disagree": 0}, "on_each_pair's_order": {"agree": 6, "disagree": 0}, "mean_difference": 0.0075, "mean_absolute_difference_as_percent_of_the_mean_size": 3.6, "mean_absolute_difference_in_changes_between_members_as_percent_of_their_mean_size": 4.8}, "CCSD(T) against ωB97M-V": {"on_each_member's_sign": {"agree": 2, "disagree": 0}, "on_each_pair's_order": {"agree": 1, "disagree": 0}, "mean_difference": -0.05, "mean_absolute_difference_as_percent_of_the_mean_size": 1.5, "mean_absolute_difference_in_changes_between_members_as_percent_of_their_mean_size": 7.9}}}]}